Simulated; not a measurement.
{"formula": "C15H15BrN4", "space_group": "P2_1/m", "property": "orbital make-up of the electronic states", "method": {"name": "r²SCAN+rVV10, with Löwdin's projections of the states", "program": "our DFT code", "known_error": "In our tests on 61 crystals, our DFT code and VASP agreed within 0.05 eV on a centre and 1 point on a share nine times in ten, but another choice of orbitals often changes a share by 10 to 60% of itself, and typically moves a centre by 0.1 eV, or by 0.3 for an early metal's d and 0.7 for a metal's p."}, "notes": ["Our DFT code projects the states on free atoms' orbitals, made orthogonal by Löwdin's method, and our own script averages over energy, so counts and shares are approximate.", "A shell's centre is the mean energy of the middle 80% of its filled states, over all its element's atoms, and its marks are the means around their 10% and 90% points. Its count includes its share of the bonds, so a formally empty shell has one too.", "Energies are from the valence-band top, and states are counted down to −12 eV. A shell may have gaps between its marks, so its centre is a mean and needn't be a level. Weight in a distant band can pull a mark far out, and the centre too.", "The shares of the highest filled and the lowest empty state are means over any states that are degenerate with them. Those within 0.3 eV can differ, since a flatter band nearby can outweigh that state.", "The rest of the states lies in shells that aren't named, such as most elements' outer s, or in no orbital, as between the atoms.", "These states are calculated without spin–orbit coupling, which would split Br 4p.", "The remaining notes are on the crystal's structure and ground state.", "In a crystal of molecules, the gap in r²SCAN+rVV10 was typically 35 to 45% narrower than by G₀W₀ in our tests."], "caution": "Some of these results are doubtful; see the notes after them.", "structure": {"cell": {"a": 6.93, "b": 14.848, "c": 6.767, "beta": 98.85}, "sites": [["C", "2e", 0.1266, 0.25, 0.2612], ["C", "4f", 0.0477, 0.0555, 0.7288], ["C", "4f", 0.075, 0.0847, 0.2337], ["C", "4f", 0.1391, 0.5912, 0.3146], ["C", "4f", 0.1538, 0.7045, 0.9133], ["C", "4f", 0.27, 0.0565, 0.2621], ["C", "4f", 0.2971, 0.5349, 0.3059], ["C", "4f", 0.4405, 0.115, 0.2386], ["H", "2e", 0.2579, 0.25, 0.3705], ["H", "4f", 0.1615, 0.6622, 0.3482], ["H", "4f", 0.1761, 0.0981, 0.7325], ["H", "4f", 0.2601, 0.6574, 0.983], ["H", "4f", 0.4082, 0.1593, 0.1082], ["H", "4f", 0.4438, 0.5627, 0.3277], ["H", "4f", 0.4847, 0.1573, 0.3705], ["H", "4f", 0.4341, 0.5731, 0.7795], ["N", "4f", 0.0225, 0.1771, 0.1952], ["N", "4f", 0.0788, 0.5317, 0.7676], ["Br", "2e", 0.411, 0.25, 0.7301]], "relaxed_in": "r²SCAN+rVV10", "starting_structure": "a measured one from the Crystallography Open Database"}, "values": {"filled_shells": {"C 2p": {"electrons_per_atom": 2.8, "centre_eV": -5.09, "lower_mark_eV": -9.5, "upper_mark_eV": -1.3}, "H 1s": {"electrons_per_atom": 0.7, "centre_eV": -5.72, "lower_mark_eV": -10.0, "upper_mark_eV": -3.2}, "N 2p": {"electrons_per_atom": 3.3, "centre_eV": -5.11, "lower_mark_eV": -10.4, "upper_mark_eV": -1.2}, "Br 4p": {"electrons_per_atom": 5.7, "centre_eV": -0.13, "lower_mark_eV": -0.4, "upper_mark_eV": -0.1}}, "shares_within_0.3_eV_of_the_valence_band_top_percent": {"Br 4p": 90, "C 2p": 6, "N 2p": 1, "H 1s": 1, "the rest": 2}, "shares_within_0.3_eV_of_the_conduction_band_bottom_percent": {"C 2p": 70, "N 2p": 25, "H 1s": 1, "the rest": 4}, "shares_of_the_highest_filled_state_percent": {"Br 4p": 80, "C 2p": 17, "N 2p": 1, "the rest": 1}, "shares_of_the_lowest_empty_state_percent": {"C 2p": 67, "N 2p": 27, "H 1s": 1, "the rest": 5}}, "ground_state": {"method": "r²SCAN+rVV10", "program": "our DFT code", "energy_above_hull_meV_per_atom": 211, "magnetic_order": "none"}, "notes_on_the_results": {"notes": ["What a shell has below the lowest energy that is counted, as in the 2s bands of N, O and F, is left out, so its count can be short. That limit may run through a band here, so the marks and centres of N 2p may depend on it."]}, "run_times": {"this_property": ["Our DFT code, r²SCAN+rVV10 single point with density of states (70 atoms, 48 k-points, 288-point k-mesh for the density of states): 1.7 min on 16 vCPUs (AMD EPYC)."]}}